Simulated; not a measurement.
{"formula": "Ag5Au6Al", "space_group": "Cmmm", "property": "orbital make-up of the electronic states", "method": {"name": "r²SCAN, with Löwdin's projections of the states", "program": "our DFT code", "known_error": "In our tests on 61 crystals, our DFT code and VASP agreed within 0.05 eV on a centre and 1 point on a share nine times in ten, but another choice of orbitals often changes a share by 10 to 60% of itself, and typically moves a centre by 0.1 eV, or by 0.3 for an early metal's d and 0.7 for a metal's p."}, "notes": ["Our DFT code projects the states on free atoms' orbitals, made orthogonal by Löwdin's method, and our own script averages over energy, so counts and shares are approximate.", "A shell's centre is the mean energy of the middle 80% of its filled states, over all its element's atoms, and its marks are the means around their 10% and 90% points. Its count includes its share of the bonds, so a formally empty shell has one too.", "Energies are from the Fermi level, and states are counted down to −12 eV, or −17 for Al 3p. A shell may have gaps between its marks, so its centre is a mean and needn't be a level. Weight in a distant band can pull a mark far out, and the centre too.", "Densities of states are of both spins, and are converged to about 5%, except beside narrow peaks and in dips. Those at the Fermi level are averaged over about 0.1 eV, so beside a steep edge they take in its tail.", "These states are calculated without spin–orbit coupling, which would split Au 5d."], "caution": "Some of these results are doubtful; see the notes after them.", "structure": {"cell": {"a": 4.119, "b": 12.426, "c": 8.039}, "sites": [["Ag", "2a", 0, 0, 0], ["Ag", "4i", 0, 0.3333, 0], ["Ag", "4j", 0, 0.3317, 0.5], ["Au", "4l", 0, 0.5, 0.2646], ["Au", "8n", 0, 0.1632, 0.2541], ["Al", "2d", 0, 0, 0.5]], "relaxed_in": "r²SCAN", "starting_structure": "a calculated one from the Alexandria database"}, "values": {"filled_shells": {"Ag 4d": {"electrons_per_atom": 9.9, "centre_eV": -4.73, "lower_mark_eV": -6.4, "upper_mark_eV": -3.1}, "Au 5d": {"electrons_per_atom": 9.7, "centre_eV": -4.6, "lower_mark_eV": -6.4, "upper_mark_eV": -2.8}, "Al 3p": {"electrons_per_atom": 2.5, "centre_eV": -4.35, "lower_mark_eV": -7.5, "upper_mark_eV": -0.5}}, "states_at_the_fermi_level_per_eV_per_atom": 0.28, "mean_states_per_eV_per_atom_in_ranges_from_the_fermi_level": {"−1.5 to 0 eV": 0.26, "−0.3 to 0 eV": 0.29, "0 to 0.3 eV": 0.27, "0 to 1.5 eV": 0.26}, "shares_at_the_fermi_level_percent": {"Au 5d": 16, "Al 3p": 14, "Ag 4d": 7, "the rest": 63}, "states_at_the_fermi_level_per_eV_per_atom_of_its_element": {"Ag 4d": 0.047, "Au 5d": 0.089, "Al 3p": 0.47}}, "ground_state": {"method": "r²SCAN", "program": "our DFT code", "energy_above_hull_meV_per_atom": 23, "magnetic_order": "none"}, "notes_on_the_results": {"notes": ["Within 1.5 eV of the Fermi level the density of states, per eV and atom and averaged over about 0.1 eV, is highest (0.29) at −0.15 eV. Within 1.5 eV of the Fermi level it is lowest (0.24) at +1.05 eV.", "The rest of the states lies in shells that aren't named, such as most elements' outer s, or in no orbital, as between the atoms. At the Fermi level it is so large that the named shells are a poor description. Most metals' empty p shells aren't projected on, so their neighbours' counts and shares take in part of that weight."]}, "run_times": {"this_property": ["Our DFT code, r²SCAN single point with density of states (12 atoms, 405 k-points, 2,312-point k-mesh for the density of states): 48 s on 16 vCPUs (AMD EPYC)."]}}